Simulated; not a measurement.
{"formula": "ZrS2", "space_group": "P-3m1", "property": "the optical frequencies, with the atoms that move in each", "method": {"name": "lattice dynamics at Γ, starting from the crystal as relaxed in r²SCAN+rVV10", "program": "our DFT code", "run_in": "r²SCAN+rVV10", "as_run": ["Our DFT code calculated the vibrations at Γ from displacements in r²SCAN+rVV10, for the relaxed crystal."], "in_general": "The harmonic frequencies at the zone centre of the primitive cell are calculated in the ground state's own method and magnetic order, for a metal or an insulator. They leave out the longitudinal shift, anharmonicity and the rest of the zone, so they can't show that a crystal is stable. Against 15 or more crystals' measurements, r²SCAN's and HSE06's highest frequency was typically 2 or 3% off, more if soft. Our DFT code gives the force constants, or VASP the forces on displaced atoms, from which our own scripts take them. The scripts impose the crystal's symmetry and the acoustic sum rule, and find the modes."}, "notes": ["Our DFT code calculated the vibrations at Γ from displacements in r²SCAN+rVV10, for the relaxed crystal."], "structure": {"cell": {"a": 3.674, "c": 5.86}, "sites": [["Zr", "1a", 0, 0, 0], ["S", "2d", "1/3", "2/3", 0.2462]], "relaxed_in": "r²SCAN+rVV10", "starting_structure": "a calculated one from the Materials Project"}, "values": {"lowest_optical_vibration_at_Γ_in_cm⁻¹": 163, "highest_vibration_at_Γ_without_the_longitudinal_shift_in_cm⁻¹": 328}, "notes_on_the_results": {"notes": ["Optical vibrations at Γ in cm⁻¹, each with the element that has the largest share of its kinetic energy: 163 (×2, 59% S), 255 (×2, 100% S), 323 (100% S), 328 (59% S). In a polar crystal these are the transverse frequencies.", "Each element's frequency in cm⁻¹, if one of its atoms moved in every primitive cell, all in step, with the other atoms held, as a root mean square over sites and directions: Zr 149 and S 234. That leaves out the forces between an atom and its own copies, the nearest 3.7 Å away, so an atom that moved alone could be far faster. The root mean square of all the frequencies at Γ, with the three acoustic ones as zero, is 210 cm⁻¹."]}, "run_times": {"this_calculation": ["Our DFT code, r²SCAN+rVV10 finite-difference Γ-point phonons with their ground state (3 atoms, 288 k-points): 45 s on 4 vCPUs (AMD EPYC)."]}}